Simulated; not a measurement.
{"film": "amorphous In–Ga oxide (In:Ga = 3:1)", "defect": "an added O₂ molecule", "series": "O₂ molecules in amorphous In–Ga oxide (In:Ga = 3:1), from site to site", "method": "Plane-wave PAW DFT in our DFT code, at the one k-point (¼, ¼, ¼) and at the film's own fixed lattice. r²SCAN found the structures, with the middle of a smooth cutoff at 330 eV in the searches and then at 540 eV. HSE06, DD-PBE0 and HISS are single points at those structures, at 510 eV. DD-PBE0 has 1/ε∞ = 0.255 of exact exchange, by the film's calculated ε∞, and HISS is a double range-separated hybrid. An even number of electrons was relaxed without spin, and then tested for a lower magnetic state in r²SCAN, but not in the hybrids. \"HSE06, relaxed\" is no single point, but has each structure converged again in HSE06. At each charge DFT relaxed starting structures about the site. Where a first round of those gave a form of the wanted sort, with an even number of electrons, a learned potential proposed more. The lowest form of that sort was taken, which needn't be the lowest in the cell. Where hops were searched, it then settled, step by step, into any lower minimum that it reaches with its charge kept, either over less than 0.2 eV or, if that minimum is no hop away, by a way no higher than its lowest hop. The film wasn't annealed about it. The two added O stay bonded: as a molecule at 0, a superoxide at −1 and a peroxide at −2. Unlike other even forms, the molecule was relaxed with spin, as a triplet, and has to keep at least 1.4 of its spin of 2 on its own atoms. Two separate added O may lie lower, and so may the charge −4, as two oxide ions. The first starts lay within about 3.5 Å of the chosen O, and were followed wherever they relaxed to. No dispersion correction was added, which would lower a molecule's energy in the film. Its turning and rattling are treated as harmonic vibrations, which is crude in a wide void. A formation energy has the Fermi level at the same method's conduction edge, counts O from ½O₂ at rest, and has Kumagai and Oba's correction for a charge's images. A level (q/q′) is the Fermi level at which those charges' lowest forms tie. Unless they say otherwise, levels are counted from the same method's conduction edge in the perfect cell, with its atoms at rest, so a positive one is in the band. The valence edge is that cell's highest filled level, and a level under it means that the holes would rather be in the band. Two charges' forms may lie at different places, and what is calculated from both then includes the energy of that move. The edges are from a 2×2×2 mesh through Γ. Electrons that spread over more than a quarter of the atoms are the band's, and give no value. Atoms' charges and spins, lengths and harmonic wavenumbers are r²SCAN's, the last with all but the defect's own atoms held. A free energy adds the ideal gases, those atoms' modes and an O₂'s spin states, less the chosen O's three modes for each O of the film that those atoms include or replace, and no other change in the film's vibrations or edges. To see whether the glass itself had relaxed, each of r²SCAN's forms was undone and relaxed, which can miss a gain. A form one hop away wasn't, and may include one. It's the end of a hop that was recorded, and others may end lower. In, Ga and Zn count as bonded to O, F or N within 2.65, 2.35 and 2.5 Å, and to Cl within 0.35 more. Two anions are bonded within 2.1 Å, or 2.3 with Cl. A metal's count of O leaves out an added O₂. Its bond to O is broken or made if it passes that length by 0.15 Å on both sides. Coordinates are in Å from the middle of the defect's anions, or from the O that has most of a lone hole, as are a form's distances to the chosen site and to other forms. The film's change leaves out any atom that is added or taken out, with its bonds.", "film's_making": "The film is modelled by 8 cubic, periodic and stoichiometric cells of 180 atoms, with no surface and no hydrogen of their own. A learned potential cooled each from a melt, at 10 K/ps from 1,900 to 700 K, at no pressure. r²SCAN relaxed the cells to zero pressure, though a cube keeps a shear stress of about 1 GPa, and aged them: it put a vacancy (neutral, and +2) or a proton at each O, or a hydride beside each metal atom, relaxed, undid that and relaxed again, and kept any form that was over 0.04 eV lower with no O–O or metal–metal bond. A wider search can still find lower ones. A sputtered or ALD film isn't made so, and its structure may differ.", "known_errors": "At 30 sites of ten such defects in three compositions, r²SCAN's search was repeated with up to twice the starts and other random shakes. Of their 55 forms, 51 kept their energy within 0.05 eV. The other four differed by 0.3 to 0.5 eV (20 to 35% of r²SCAN's mean gap), two each way, so a search can miss a lower form. In cells four times as large, relaxed again in r²SCAN at the lower cutoff and with no new search, 55 formation energies moved by 0.13 eV, and 39 levels by 0.12 (root mean squares; both about 9% of that gap). Those of charged added O, of two holes and of two trapped electrons moved by up to 0.5. At the same structures, 16 r²SCAN levels differed in VASP by 0.04 eV, and 47 formation energies by 0.08 (root mean squares; 3 and 6% of that gap). From each method's conduction edge, 27 two-electron levels of added O, and of N, F or Cl in an O's place, lay on average 0.60 eV higher in r²SCAN than in the RPA with G₀W₀'s edge, and 0.42 higher in HSE06 (20 and 14% of G₀W₀'s gap). DD-PBE0's and HISS's differed from the RPA's by 2 and 4% of it (root mean squares).", "lab_check": "No energy or level of this defect in an amorphous film was compared with a measurement, so those and their trends with composition are unchecked. We found no sound measured energy of a peroxide of In, Ga or Zn. In crystals, the enthalpies of making Li₂O₂, SrO₂ and BaO₂ from their metals' oxides and O₂ were compared with measured ones, at 298 K and with r²SCAN's harmonic modes. HSE06's were too high by 0.29 eV for each added O (a root mean square; 49% of their size), which misses our bar of 0.2 eV, DD-PBE0's by 49%, HISS's by 41% and r²SCAN's by 27%. HSE06's changes between metals were off by 17% of the measured changes, within our bar of 50%. HSE06's gap of amorphous InGaZnO₄ is 21% under measured ones, and DD-PBE0's and HISS's are 8 to 9% over.", "cell": {"atoms": "In54 Ga18 O108", "side_Å": 13.35, "film's_density_g/cm³": 6.51}, "site": "cell 3, site 104, an O that was chosen beside its cell's widest void", "cell's_gap_eV": {"r²SCAN": 1.28, "HSE06": 2.26, "DD-PBE0": 3.0, "HISS": 3.2, "HSE06, relaxed": 2.31}, "calculated_static_permittivity_in_the_correction": 15.0, "charges": [{"charge": "0", "starting_structures": "28, of which 5 shared their charge with a band, or had another spin on the molecule", "it_is": "a triplet O₂ molecule", "bonds": ["O–O at 1.213 Å"], "its_anions": [{"atom": "O", "its_metals_(and_how_many_O_each_has)": "none", "Bader_charge_e": -0.08, "spin": 0.9}, {"atom": "O", "its_metals_(and_how_many_O_each_has)": "none", "Bader_charge_e": -0.06, "spin": 0.89}], "from_the_chosen_site_Å": 2.5, "film's_change": {"furthest_move": "O by 0.25 Å"}, "atoms_within_3.5_Å_xyz": "O 0.12 0.58 0.13; O -0.12 -0.58 -0.13; Ga -0.32 -1.55 2.06; O 0.20 0.18 2.69; O 0.33 -0.88 -2.58; O -1.28 2.09 -1.38; O -2.05 -0.91 1.70; O 2.00 1.87 -1.06; O 0.67 -2.75 1.14; O 2.71 -0.29 1.51; O -2.51 -1.23 -1.45; Ga 2.89 1.25 0.53; Ga 0.45 2.75 -1.71; O 2.72 -1.30 -1.32; Ga -1.45 -0.87 -2.86; In 2.01 0.33 -2.70; O 0.05 3.31 0.74; Ga -1.66 2.96 0.19; In -3.47 0.17 0.15", "its_own_atoms'_wavenumbers_cm⁻¹": [1534, 258, 252, 157, 130, 104], "formation_energy_eV": {"r²SCAN": 0.93, "HSE06": 1.33, "DD-PBE0": 1.32, "HISS": 1.22, "HSE06, relaxed": 1.32}, "to_add_for_a_free_energy_eV": {"against": "0.2 bar of O₂", "100 °C": 0.65, "250 °C": 0.89}}, {"charge": "−1", "starting_structures": "14, of which 2 shared their charge with a band, or had another spin on the molecule", "it_is": "a superoxide ion", "bonds": ["O–O at 1.324 Å"], "its_anions": [{"atom": "O", "its_metals_(and_how_many_O_each_has)": "In at 2.39 Å (5 O), In at 2.43 Å (5 O)", "Bader_charge_e": -0.41, "spin": 0.44}, {"atom": "O", "its_metals_(and_how_many_O_each_has)": "In at 2.38 Å (5 O), In at 2.40 Å (5 O)", "Bader_charge_e": -0.41, "spin": 0.45}], "from_the_chosen_site_Å": 3.37, "film's_change": {"furthest_move": "O by 0.98 Å", "move_over_0.5_Å": "1 O", "bonds_made": "1 In–O"}, "its_own_atoms'_wavenumbers_cm⁻¹": [1163, 486, 332, 252, 240, 165], "highest_filled_Kohn–Sham_level,_where_it's_over_the_valence_edge_and_lies_at_the_defect,_from_the_conduction_edge_eV": {"r²SCAN": -0.88, "HSE06": -1.98, "DD-PBE0": -2.73, "HSE06, relaxed": -1.91}, "formation_energy_eV": {"r²SCAN": 0.83, "HSE06": 1.19, "DD-PBE0": 0.84, "HISS": 0.65, "HSE06, relaxed": 1.11}, "of_which_the_images'_correction_in_r²SCAN_eV": 0.07, "to_add_for_a_free_energy_eV": {"against": "0.2 bar of O₂", "100 °C": 0.73}}, {"charge": "−2", "starting_structures": "40", "it_is": "a peroxide ion", "bonds": ["O–O at 1.485 Å"], "its_anions": [{"atom": "O", "its_metals_(and_how_many_O_each_has)": "In at 2.18 Å (4 O), In at 2.22 Å (5 O)", "Bader_charge_e": -0.72}, {"atom": "O", "its_metals_(and_how_many_O_each_has)": "Ga at 2.25 Å (4 O), In at 2.34 Å (6 O), In at 2.34 Å (5 O)", "Bader_charge_e": -0.72}], "from_the_chosen_site_Å": 3.48, "film's_change": {"furthest_move": "O by 0.97 Å", "move_over_0.5_Å": "4 O", "bonds_broken": "3 In–O", "bonds_made": "1 In–O"}, "atoms_within_3.5_Å_xyz": "O 0.49 -0.52 0.22; O -0.49 0.52 -0.22; Ga -0.36 -0.38 -2.28; In 2.42 0.31 -0.39; In -0.56 -2.47 0.25; O -1.60 -1.45 -1.37; O -1.67 -1.24 1.70; O 1.53 2.22 -0.11; In -0.29 2.49 1.03; In -2.69 0.04 0.43; O 1.47 0.14 -2.29; O -1.10 1.26 -2.65; O -1.84 1.55 2.04; Ga -1.21 0.03 2.98; O 2.77 -0.14 1.69; In 0.33 2.69 -1.93; O 0.55 0.01 3.36", "its_own_atoms'_wavenumbers_cm⁻¹": [867, 540, 414, 293, 238, 228], "highest_filled_Kohn–Sham_level,_where_it's_over_the_valence_edge_and_lies_at_the_defect,_from_the_conduction_edge_eV": {"r²SCAN": -0.61, "HSE06": -1.67, "DD-PBE0": -2.42, "HISS": -2.69, "HSE06, relaxed": -1.64}, "formation_energy_eV": {"r²SCAN": 0.66, "HSE06": 0.78, "DD-PBE0": 0.11, "HISS": -0.27, "HSE06, relaxed": 0.66}, "of_which_the_images'_correction_in_r²SCAN_eV": 0.31, "to_add_for_a_free_energy_eV": {"against": "0.2 bar of O₂", "100 °C": 0.76}}], "between_the_charges'_forms_in_r²SCAN_Å": {"0 and −1": 5.7, "0 and −2": 5.8, "−1 and −2": 0.2}, "levels_from_the_conduction_edge_eV": {"(0/−2)": {"r²SCAN": -0.14, "HSE06": -0.28, "DD-PBE0": -0.6, "HISS": -0.74, "HSE06, relaxed": -0.33}, "(0/−1)": {"r²SCAN": -0.1, "HSE06": -0.14, "DD-PBE0": -0.47, "HISS": -0.56, "HSE06, relaxed": -0.21}, "(−1/−2)": {"r²SCAN": -0.18, "HSE06": -0.41, "DD-PBE0": -0.73, "HISS": -0.93, "HSE06, relaxed": -0.45}}, "correlation_energy_U,_the_second_electron's_level_less_the_first's_eV": {"r²SCAN": -0.08, "HSE06": -0.27, "DD-PBE0": -0.26, "HISS": -0.36, "HSE06, relaxed": -0.24}, "stablest_of_these_charges_at_the_conduction_edge,_before_any_hop": {"r²SCAN": "−2", "HSE06": "−2", "DD-PBE0": "−2", "HISS": "−2", "HSE06, relaxed": "−2"}, "those_methods_agree_on_it": true, "note_on_the_runs": "A run of rough relaxations has up to four, with the time of all and the steps of the longest.", "run_times": ["rough r²SCAN relaxations of a search, in our DFT code, 8 runs (180 to 182 atoms): 38 to 2,128 s each on 8 vCPUs (AMD EPYC, AMD EPYC 9755, Intel Xeon).", "rough r²SCAN relaxations of a search, in our DFT code, 28 runs (180 to 182 atoms): 106 to 2,383 s each on 4 vCPUs (AMD EPYC, Intel Xeon).", "relaxations with a learned potential, and not DFT, 2 runs (182 atoms): 7 to 8 s each on one shared H100.", "r²SCAN relaxation and single point, in our DFT code (182 atoms): 1,270 s on 16 vCPUs (AMD EPYC 9755).", "single points in HSE06, DD-PBE0, HISS, with the search for lower states, in our DFT code, 3 runs (182 atoms): 63 to 349 s each on one H100.", "HSE06 relaxation and single point, in our DFT code, 3 runs (182 atoms): 30 to 71 s each on one H100.", "r²SCAN force constants by finite differences, in our DFT code, 4 runs (180 to 182 atoms): 598 to 1,015 s each on 8 vCPUs (AMD EPYC, AMD EPYC 9755, Intel Xeon).", "r²SCAN relaxation and single point, in our DFT code, 3 runs (180 to 182 atoms): 325 to 336 s each on 8 vCPUs (AMD EPYC, AMD EPYC 9755).", "the molecule O₂ in each method, in our DFT code (2 atoms): 43 s on one H200.", "single points in HSE06, DD-PBE0, HISS, with the search for lower states, in our DFT code (180 atoms): 824 s on 16 vCPUs (AMD EPYC).", "HSE06 relaxation and single point, in our DFT code (180 atoms): 433 s on 16 vCPUs (AMD EPYC).", "single points in r²SCAN, HSE06, DD-PBE0, HISS, with the search for lower states, in our DFT code (180 atoms): 4,662 s on 32 vCPUs (Intel Xeon).", "single points in HSE06, with the search for lower states, in our DFT code (180 atoms): 46 s on one H100."]}